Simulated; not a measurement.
{"series": "Loss of X from Mo(CO)2(NO)X as a radical, in the gas", "what_changes": "the ligand X", "about": "These values are gathered from the members' own records, and the series may have further members that aren't given here. A pair of members is compared in the methods that have both. The methods disagree on it if two put it in opposite orders, each by more than any stated margin, and it's otherwise too close to tell if one is within that margin. Signs are counted likewise. A percentage is null where the mean size is within the margin. Agreement between methods doesn't show that they're right.", "quantities": [{"quantity": "the reaction's enthalpy at 298 K, in kJ/mol", "methods_and_checks": ["Single points, in Gaussian bases, on PBE0-D3(BJ) structures, with shared vibrational and spin–orbit terms. CCSD(T) is in a triple-zeta basis, with MP2's correction to quadruple zeta. A member may never have been made. The check that follows covers only the members that are marked as within it. On 30 measured transition metals' bond enthalpies (nearly all to F, Cl or methyl, and none of them to Zr or Hf), ωB97M-V is off by a mean of 18 kJ/mol (4.8%), and passes the marks that were set beforehand."], "members": [{"member": "MoCp(CO)2(NO) (X = Cp)", "note": "The reaction energy by ωB97M(2) lies 37 kJ/mol outside the range of ωB97M-V, PBE0-D3(BJ) and r²SCAN-D4. Either side may be wrong, as where one determinant describes a species badly. CCSD(T) is unsure for Mo(CO)2(NO), whose T1 diagnostic is 0.048. The DFT code warned of Mo(CO)2(NO) in CCSD(T) (reference not lowest), so that method's value is less sure.", "ωB97M-V": 501.9, "PBE0-D3(BJ)": 484.1, "r²SCAN-D4": 471.7, "ωB97M(2)": 539.2, "CCSD(T)": 517.7}, {"member": "Mo(MeCp)(CO)2(NO) (X = MeCp, methylcyclopentadienyl)", "note": "The reaction energy by ωB97M(2) lies 39 kJ/mol outside the range of ωB97M-V, PBE0-D3(BJ) and r²SCAN-D4. Either side may be wrong, as where one determinant describes a species badly. CCSD(T) is unsure for Mo(CO)2(NO), whose T1 diagnostic is 0.048. The DFT code warned of Mo(CO)2(NO) in CCSD(T) (reference not lowest), so that method's value is less sure.", "ωB97M-V": 495.6, "PBE0-D3(BJ)": 476.7, "r²SCAN-D4": 463.8, "ωB97M(2)": 534.6, "CCSD(T)": 514.5}, {"member": "Mo(EtCp)(CO)2(NO) (X = EtCp, ethylcyclopentadienyl)", "note": "The reaction energy by ωB97M(2) lies 39 kJ/mol outside the range of ωB97M-V, PBE0-D3(BJ) and r²SCAN-D4. Either side may be wrong, as where one determinant describes a species badly. CCSD(T) is unsure for Mo(CO)2(NO), whose T1 diagnostic is 0.048. The DFT code warned of Mo(CO)2(NO) in CCSD(T) (reference not lowest), so that method's value is less sure.", "ωB97M-V": 498.5, "PBE0-D3(BJ)": 479.2, "r²SCAN-D4": 465.7, "ωB97M(2)": 537.6, "CCSD(T)": 517.5}], "agreement": {"margin": 4.0, "all methods": {"on_each_member's_sign": {"agree": 3, "disagree": 0}, "on_each_pair's_order": {"agree": 0, "disagree": 0, "too_close_to_tell": 3}}, "PBE0-D3(BJ) against ωB97M-V": {"on_each_member's_sign": {"agree": 3, "disagree": 0}, "on_each_pair's_order": {"agree": 1, "disagree": 0, "too_close_to_tell": 2}, "mean_difference": -18.7, "mean_absolute_difference_as_percent_of_the_mean_size": 3.7, "mean_absolute_difference_in_changes_between_members_as_percent_of_their_mean_size": 23.8}, "r²SCAN-D4 against ωB97M-V": {"on_each_member's_sign": {"agree": 3, "disagree": 0}, "on_each_pair's_order": {"agree": 1, "disagree": 0, "too_close_to_tell": 2}, "mean_difference": -31.6, "mean_absolute_difference_as_percent_of_the_mean_size": 6.3, "mean_absolute_difference_in_changes_between_members_as_percent_of_their_mean_size": 41.3}, "ωB97M(2) against ωB97M-V": {"on_each_member's_sign": {"agree": 3, "disagree": 0}, "on_each_pair's_order": {"agree": 1, "disagree": 0, "too_close_to_tell": 2}, "mean_difference": 38.5, "mean_absolute_difference_as_percent_of_the_mean_size": 7.7, "mean_absolute_difference_in_changes_between_members_as_percent_of_their_mean_size": 28.6}, "CCSD(T) against ωB97M-V": {"on_each_member's_sign": {"agree": 3, "disagree": 0}, "on_each_pair's_order": {"agree": 0, "disagree": 0, "too_close_to_tell": 3}, "mean_difference": 17.9, "mean_absolute_difference_as_percent_of_the_mean_size": 3.6, "mean_absolute_difference_in_changes_between_members_as_percent_of_their_mean_size": 50.8}}}]}